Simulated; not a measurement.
{"formula": "Au4In3Sn", "space_group": "Pmm2", "property": "Mössbauer parameters", "of": {"nucleus": "197Au"}, "method": {"name": "r²SCAN", "program": "dft", "known_error": "Those of linear gold(I) were 11 to 38% too small, and those of square-planar gold(III) up to 1.9 mm/s off, most of all where the measured one is near zero."}, "notes": ["Spin–orbit coupling is left out, which can move the gradients at and beside Au, In and Sn. In our tests it moved some heavy elements' by next to nothing, and Bi's in Bi₂Se₃ by over half.", "The line was fitted to shifts from −1.47 to +2.45 mm/s, so one outside that range may be further off."], "caution": "Some of these results are doubtful; see the notes after them.", "values": {"sites": {"Au1": {"isomer_shift_mm_per_s": null, "quadrupole_splitting_mm_per_s": 1.22, "Vzz_1e21_V_per_m2": 11.4, "asymmetry": 0.2, "Vzz_axis": "along a"}, "Au2": {"isomer_shift_mm_per_s": null, "quadrupole_splitting_mm_per_s": 1.31, "Vzz_1e21_V_per_m2": 12.0, "asymmetry": 0.39, "Vzz_axis": "along a"}, "Au3": {"isomer_shift_mm_per_s": null, "quadrupole_splitting_mm_per_s": 1.43, "Vzz_1e21_V_per_m2": 13.5, "asymmetry": 0.0, "Vzz_axis": "along a"}, "Au4": {"isomer_shift_mm_per_s": null, "quadrupole_splitting_mm_per_s": 1.45, "Vzz_1e21_V_per_m2": 13.6, "asymmetry": 0.18, "Vzz_axis": "along a"}}}, "structure": {"cell": {"a": 3.735, "b": 4.277, "c": 10.633}, "sites": [["Au", "1a", 0, 0, 0], ["Au", "1b", 0, 0.5, 0.1875], ["Au", "1c", 0.5, 0, 0.5039], ["Au", "1d", 0.5, 0.5, 0.6859], ["In", "1a", 0, 0, 0.7353], ["In", "1b", 0, 0.5, 0.4497], ["In", "1c", 0.5, 0, 0.2409], ["Sn", "1d", 0.5, 0.5, 0.949]], "relaxed_in": "r²SCAN", "starting_structure": "a calculated one from the Materials Project"}, "ground_state": {"method": "r²SCAN", "program": "dft", "energy_above_hull_meV_per_atom": 20, "magnetic_order": "none"}, "notes_on_the_results": {"notes": ["The parameters are for atoms at rest. Velocities are for the γ ray of 77.3 keV. The splitting has the sign of eQVzz, for the ground level's tabulated quadrupole moment Q of +547 mb (Stone, IAEA, INDC(NDS)-0833, 2021). A site's number counts its element's sites in the structure's order.", "At Au1 the isomer shift comes out as +3.39 mm/s.", "At Au1, a coarser mesh of k-points changes the quadrupole splitting by 0.11 mm/s.", "At Au2 the isomer shift comes out as +3.53 mm/s.", "At Au3 the isomer shift comes out as +3.54 mm/s.", "At Au4 the isomer shift comes out as +3.32 mm/s.", "By Löwdin's projections in the DFT code, Au2's d orbitals hold 9.65 electrons, and dxy + dx²−y² − (dxz + dyz)/2 − dz² is −0.01, with z along the axis of Vzz; Au3's d orbitals hold 9.65 electrons, and dxy + dx²−y² − (dxz + dyz)/2 − dz² is −0.02, with z along the axis of Vzz; Au4's d orbitals hold 9.64 electrons, and dxy + dx²−y² − (dxz + dyz)/2 − dz² is −0.02, with z along the axis of Vzz. These counts move charge from anions to cations, so they compare only between sites with like neighbours, and to about 0.03 electron. A positive imbalance makes Vzz more positive, but uneven p orbitals, which aren't counted, often outweigh it.", "The isomer shift is against a source in Pt, from the density at the nucleus by a straight line that is fitted to the measured shifts of 12 sites. It misses those by nearly a fifth of their range, so the shift isn't given as a value."]}, "run_times": {"this_property": ["r²SCAN single point with electric field gradients (8 atoms, 2,340 k-points): 3.1 min on 4 vCPUs (Intel Xeon).", "r²SCAN single point with electric field gradients on a coarser k-mesh as a check (8 atoms, 1,120 k-points): 31 s on 4 vCPUs (AMD EPYC).", "r²SCAN single point (8 atoms, 528 k-points): 53 s on 4 vCPUs (AMD EPYC).", "Together these used 18 vCPU-minutes."]}}